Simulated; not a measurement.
{"formula": "La8SnSb5", "space_group": "I-4", "property": "plasma frequency and Fermi velocity", "method": {"name": "r²SCAN+rVV10", "program": "The DFT code and BoltzTraP2 26.3.1", "known_error": "In our tests on 28 metals, its plasma frequencies missed the measured ones by 13% in the median and were mostly too high, most of all in the magnets Fe and FeSn, at 1.7 and 2.6 times the measured."}, "notes": ["BoltzTraP2 interpolated the bands from 186 irreducible k-points. The sums over the Fermi surface are at 300 K, without spin–orbit coupling. The plasma frequency is Drude's, unscreened. All electrons are taken to have one mean free path λ, which isn't calculated. Correlations that make electrons heavier are left out."], "values": {"plasma_frequency_eV": 1.99, "rms_fermi_velocity_1e5_m_per_s": 2.21, "resistivity_times_mean_free_path_1e-16_ohm_m2": 28.4, "lowest_plasma_frequency_eV": 1.99, "highest_plasma_frequency_eV": 2.0, "resistivity_times_mean_free_path_along_best_axis_1e-16_ohm_m2": 28.4, "resistivity_times_mean_free_path_along_worst_axis_1e-16_ohm_m2": 28.5}, "structure": {"cell": {"a": 9.691, "c": 9.697}, "sites": [["La", "8g", 0.0691, 0.3213, 0.9454], ["La", "8g", 0.0712, 0.1791, 0.3038], ["Sn", "2a", 0, 0, 0], ["Sb", "2c", 0, 0.5, 0.25], ["Sb", "8g", 0.1251, 0.2489, 0.6251]], "relaxed_in": "r²SCAN+rVV10", "starting_structure": "a calculated one from the Alexandria database"}, "ground_state": {"method": "r²SCAN+rVV10", "program": "dft", "energy_above_hull_meV_per_atom": 1, "magnetic_order": "none"}, "notes_on_the_results": {"notes": ["The plasma frequency is 1.99 eV in the ab plane and 2.00 along c, with a root mean square of 1.99. On their own k-mesh, these sums have 1.01 states per eV and atom at the Fermi level.", "The resistivity times λ is 28.5 × 10⁻¹⁶ Ω m² in the ab plane and 28.4 along c, with a harmonic mean of 28.4."]}, "run_times": {"this_property": ["r²SCAN+rVV10 single point with band energies, 5 runs (14 atoms, 96 k-points): from 19 s (bands at 32 k-points) to 1.8 min (bands at 320 k-points) on 16 vCPUs (AMD EPYC), summing to 5.3 min.", "BoltzTraP2, band interpolation and Boltzmann transport, 3 runs (14 atoms, 6 bands): from 2 s (32 irreducible k-points) to 3 s (186 irreducible k-points) on 4 vCPUs, summing to 8 s.", "Together these used 85 vCPU-minutes."]}}